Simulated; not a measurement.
{"material": "amorphous Si₆₂B₂₈Ca₁₀ oxynitride with 58% N", "nominal_atomic_percent": {"B": 11.84, "Ca": 4.23, "N": 33.47, "O": 24.24, "Si": 26.22}, "how_its_cells_were_made": "The learned potential PET-MAD-S 1.6 cooled 6 melts of about 102 atoms (starting temperature 3600 to 4400 K) at 99 to 120 K/ps, with its pressure corrected to DFT's, to 45% of their starting temperature, and then to 300 K in a few ps. VASP, in r²SCAN+rVV10 without spin, then relaxed each glass's atoms and volume at 0 K. Springs kept the hot anions from pairing. So fast a quench leaves more disorder than a real glass has, and the composition may really crystallise or unmix.", "caution": "Some of these results are doubtful; see the notes after them.", "cell": "Number 2 of 6. One cell's values scatter about the glass's.", "atoms_in_the_cell": {"B": 12, "Ca": 5, "N": 34, "O": 24, "Si": 26}, "structure": {"method": "A learned potential's quench, last relaxed in r²SCAN+rVV10 by our DFT code.", "cubic_cell_side_angstrom": 10.759, "positions_angstrom": {"B": [[9.32, 10.49, 9.83], [7.09, 2.2, 5.95], [0.76, 1.62, 3.18], [10.13, 3.54, 3.02], [7.65, 1.64, 10.34], [5.07, 10.39, 2.09], [6.59, 1.34, 8.17], [9.87, 7.93, 4.4], [4.11, 2.26, 4.14], [10.62, 6.36, 2.88], [10.36, 5.42, 4.62], [6.66, 6.07, 2.16]], "Ca": [[1.79, 2.04, 9.15], [4.01, 10.53, 6.64], [9.03, 9.5, 6.51], [2.16, 7.61, 5.07], [4.05, 5.5, 2.68]], "N": [[6.07, 1.9, 6.95], [3.79, 10.05, 2.4], [10.56, 8.15, 7.75], [6.87, 4.53, 2.31], [10.38, 4.96, 3.21], [8.42, 9.12, 1.84], [7.7, 5.34, 4.83], [2.33, 9.94, 4.84], [1.65, 9.2, 0.8], [10.06, 4.85, 5.93], [2.61, 8.42, 7.27], [6.08, 6.83, 3.17], [3.63, 6.26, 9.0], [0.09, 1.16, 4.37], [6.23, 0.09, 1.84], [5.3, 3.76, 8.71], [8.5, 1.78, 6.22], [7.56, 4.54, 10.21], [8.17, 0.15, 4.2], [4.33, 1.02, 4.56], [9.94, 9.28, 10.28], [10.75, 6.8, 4.35], [10.63, 2.78, 7.89], [1.07, 6.97, 10.03], [1.91, 0.86, 2.71], [8.41, 8.01, 4.4], [10.6, 7.28, 1.75], [5.29, 8.45, 7.99], [8.95, 2.97, 3.61], [9.03, 7.05, 10.26], [3.62, 3.44, 3.79], [7.67, 2.13, 8.88], [8.31, 0.44, 10.67], [10.37, 9.26, 4.12]], "O": [[3.51, 1.77, 7.78], [7.78, 4.3, 7.42], [8.28, 6.78, 7.02], [2.7, 0.51, 0.03], [0.46, 10.27, 6.49], [3.58, 8.93, 9.73], [6.85, 6.58, 0.88], [6.66, 6.53, 8.87], [3.08, 5.76, 4.77], [5.0, 4.52, 0.42], [7.58, 8.95, 8.03], [4.2, 3.97, 6.36], [6.21, 7.4, 5.89], [1.66, 3.69, 5.86], [6.7, 2.87, 4.82], [6.82, 2.33, 0.45], [6.62, 9.16, 10.5], [2.49, 6.66, 1.72], [2.65, 4.26, 9.86], [1.13, 5.19, 7.95], [6.01, 0.26, 8.73], [1.46, 10.27, 8.8], [0.36, 2.73, 2.48], [9.53, 0.33, 8.53]], "Si": [[8.68, 9.53, 3.51], [3.75, 7.91, 8.43], [7.03, 3.84, 8.76], [7.57, 6.26, 10.2], [4.65, 2.84, 7.39], [2.4, 10.56, 1.52], [9.41, 8.18, 0.83], [7.36, 10.1, 0.91], [7.02, 6.92, 4.52], [6.29, 9.42, 8.95], [9.11, 1.48, 4.53], [6.78, 7.49, 7.46], [2.3, 9.79, 10.1], [6.58, 3.93, 0.73], [1.97, 5.74, 9.21], [0.46, 4.06, 6.92], [1.11, 9.16, 7.57], [10.32, 7.77, 9.33], [9.27, 1.83, 7.79], [4.27, 4.77, 9.69], [8.47, 5.32, 6.35], [7.53, 3.94, 3.85], [3.08, 4.23, 5.2], [3.14, 0.14, 3.78], [1.39, 7.47, 0.95], [0.7, 10.36, 4.86]]}}, "density": {"method": "The volume that VASP's r²SCAN+rVV10 gave after the learned potential's quench.", "known_error": "It was 4% from the measured density (root mean square) in 45 oxide glasses and dense films.", "g_per_cm3": 2.56}, "thermal_conductivity": {"method": "Calculated by the harmonic theory of Allen and Feldman, in r²SCAN+rVV10 without spin, by our plane-wave PAW DFT code. That relaxed the cell's atoms again at its volume, to 0.003 eV/Å, and found its force constants by perturbation theory, at 500 eV and Γ. They were interpolated to 4×4×4 wavevectors, with the long-ranged forces of the Born charges. A mode's diffusivity sums its couplings to the others by the heat flux, and we gave that sum's delta function a Gaussian's standard deviation of 1.7 meV, which is four spacings of the lower half of the modes. The modes have Bose–Einstein statistics, and the structure is frozen at every temperature. Anharmonicity, the long free paths of sound waves, any electrons' heat and a film's interfaces are left out.", "known_error": "It usually reads low, and it failed its check on films. For about 55 bulk oxide glasses at room temperature, it gave a median 0.8 of the measured value, and 0.65 to 1.1 for eight in ten. About a quarter of those were measured as diffusivities, which we multiplied by our own heat capacities. For 19 oxide and nitride films the median was 0.8 too, but that range was 0.5 to 1.6, and it predicted the changes between one laboratory's films no better than assuming none. In–Zn and In–Ga–Zn oxides read 0.45 to 0.75, and no oxide of Hf or Zr could be checked. Other temperatures are nearly unchecked, and the cold values can be much lower still, as Si₃N₄'s was at 100 K.", "at_300_k_w_per_m_k": 0.917, "along_x_y_and_z_at_300_k_w_per_m_k": [0.797, 0.907, 1.05], "by_temperature_w_per_m_k": {"100 K": 0.386, "150 K": 0.578, "200 K": 0.723, "250 K": 0.832, "300 K": 0.917, "400 K": 1.04, "500 K": 1.11, "600 K": 1.16}}, "dielectric_response": {"method": "Perturbation theory in r²SCAN+rVV10 by our DFT code, on a shifted 2×2×2 mesh, with the ions' part from the harmonic modes at Γ. One soft mode can dominate that part in a cell.", "known_error": "These weren't themselves checked against measurements. In 356 oxide cells both constants were a median 2% above those of a method in VASP, whose static constant erred by about 25% against measured oxides. That one was 1.6 to 1.8 times too high for five of nine films with much La or Zr, and only 0.4 to 0.6 of the four highest measured constants, those of Nb₂O₅, SrTa₂O₆, LaLuO₃ and a bismuth borate.", "electronic_dielectric_constant": 3.14, "static_dielectric_constant": 6.99, "mean_born_charges_e": {"B": 1.98, "Ca": 2.41, "N": -2.16, "O": -1.88, "Si": 3.18}}, "notes_on_the_results": {"caution": ["In this cell, as last relaxed in r²SCAN+rVV10 by our DFT code, boron has only two neighbours within 2 Å at 2 of 12 sites. The learned potential's fast quench often leaves such atoms, which a real glass needn't have. In r²SCAN+rVV10, cells with them typically have a harmonic mode at 1,800 to 2,100 cm⁻¹, which cells without them lack."]}, "run_times": ["r²SCAN+rVV10 relaxation, perturbation theory with a field and Allen–Feldman sums in our DFT code (101 atoms): 381 s on 16 vCPUs (AMD EPYC)."]}